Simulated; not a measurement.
{"material": "amorphous La₂Si₂O₇", "defect": "interstitial Pt", "method": "These results are calculated by density functional theory, in the hybrid HSE06 unless a key names another functional. The film is modelled by 6 periodic cells, with no surface, which were chosen from 8 for a low energy, a wide gap and few dangling bonds. First the learned potential PET-MAD-S 1.6 quenched them from the melt at about 70 K/ps, with springs to keep hot anions from pairing. r²SCAN then aged each by keeping whichever of over 100 local disturbances lowered it, and r²SCAN+rVV10 relaxed it to zero stress. Plain r²SCAN then relaxed its atoms once more. Each site is a random hollow of a cell. The film only relaxes about the defect, and isn't melted or annealed with it, so an impurity that was there during growth may be bonded otherwise. The search can move the defect by a bond or more, and to another place at each charge. Our plane-wave PAW DFT code relaxed each charge at fixed volume and spin, first in r²SCAN (500 eV) from distorted starts and from the neighbouring charges' structures, and then in HSE06 (450 eV) from the best of those, and at some sites also from the bond that two holes make in the cell with nothing added, at Γ. Spin–orbit coupling and zero-point motion are left out. Charged cells have Kumagai and Oba's correction, and vertical levels that of Gake et al., both in our own code, with the film's dielectric constants from perturbation theory in r²SCAN, at Γ in one to three of its cells. A carrier that is trapped away from the defect gets a point charge of its own, even in a neutral cell. Where such a neutral has one pair and no spin, the defect's point charge is shifted by the dipole of the ions' moves. With a distant carrier the correction is rough, and can be off by more than the error stated below.", "known_error": "In our tests, mostly on vacancies, H and main-group guests in oxides and nitrides, a site's thermodynamic level in HSE06 moved by 0.05 eV in VASP at the same structures (root mean square), by 0.2 in a cell four times as large, and by 0.2 with 60% more starts, which moved a mean of six sites by 0.1. Most hardly moved, and a few by 1 eV or more. Those starts moved HSE06's vertical levels by 0.4 eV, and formation energies in both HSE06 and r²SCAN by 0.2, apart from two sites in Si₃N₄. Where we compared them, HSE06's gaps of such cells lay from about 1.5 eV under measured ones (SiO₂ and AlN) to about 1 over (Nb₂O₅), so whether a level near an edge is in a real film's gap isn't settled.", "check_against_measurements": "In HSE06, eleven vertical levels in amorphous oxides were 0.9 eV from measured absorption, photoemission and detrapping energies (root mean square), which misses our bar of 0.6, though an absorption also has the attraction that these leave out. The error in a change was 1.2 eV, against 2.1 for predicting none. HSE06's thermodynamic levels in two silicate glasses failed against redox potentials in melts: under 80% of pairs were in order, and changes were worse than predicting none. A melt compensates each charge and these cells don't, and the errors follow the defect's charge, by about 1 eV for each unit.", "definitions": "A level is the Fermi level at which two relaxed charges are equal in energy, whatever barrier lies between them. A vertical level keeps the atoms of its first charge, and has no attraction between electron and hole. Each method's edges are its own highest filled and lowest empty levels of the same cell with nothing added. They can be tail states, and they and the film's own traps can lie on the miscoordinated atoms that a fast quench leaves. U is the level at which a charge gains an electron less that at which it loses one. It is given only at sites where every carrier is on or beside the defect, and the spin on the Pt changes in both steps with no bond between anions made or broken, so its mean needn't be the difference of the mean levels. A carrier counts as spread if under about half of it lies in a sphere of 15 atoms' volume. So small a cell can't hold a shallow, hydrogen-like state. A state with no unpaired electron is spin-restricted. Each method has its own state of each charge, which is the lowest that it found before any correction, except that one with a spread carrier has to be 0.7 eV lower to count, and one with a carrier trapped elsewhere 0.5 eV. Charges that weren't tried can be lower, as the film itself can trap further carriers. A bond is any contact within 0.45 Å of the covalent radii's sum that no third atom bridges at over 80°. But two cations, or two anions, that have two N or O neighbours in common count as bonded only if they share a filled orbital near the gap. Formation energies have the Fermi level at the method's own valence edge, and exchange atoms with fcc Pt. They leave out what the glass itself gained, where undoing the defect shows a gain. If the Pt held all the change, its formal valence would be the charge. An atom's spin or share is that in its Voronoi cell. Where a state lists contacts between the film's cations, two that have an N or O neighbour in common appear only if they share a filled orbital near the gap. A real bond can be missing from that list.", "charges_tried": ["+4", "+3", "+2", "+1", "0", "−1"], "site": "1 of 6", "place_angstrom": [9.11, 2.8, 4.67], "the_host_cells_atoms_by_number_of_bonds_in_r2scan": {"La": {"6": 1, "7": 9, "8": 8, "9": 2}, "O": {"2": 4, "3": 41, "4": 25}, "Si": {"4": 20}}, "structure_before_relaxing_made_from_the_r2scan_host": {"lattice_angstrom": [[11.653, -0.298, -0.091], [-0.302, 11.568, 0.179], [-0.093, 0.178, 11.72]], "positions_angstrom": {"La1": [3.05, 7.36, 1.51], "La2": [6.47, 0.7, 4.07], "La3": [3.47, 11.09, 6.94], "La4": [6.36, 5.7, 11.92], "La5": [8.95, 8.42, 9.09], "La6": [4.01, 3.7, 6.88], "La7": [3.03, 3.12, 10.58], "La8": [7.84, 4.84, 3.77], "La9": [9.63, 1.43, 6.59], "La10": [5.71, 7.01, 6.27], "La11": [9.17, 8.69, 0.76], "La12": [8.57, 8.97, 4.64], "La13": [1.83, 1.69, 4.44], "La14": [5.5, 8.92, 10.52], "La15": [0.8, 5.25, 5.15], "La16": [1.0, 9.19, 10.08], "La17": [8.25, 2.03, 0.75], "La18": [0.55, 9.43, 4.1], "La19": [9.4, 4.16, 9.6], "La20": [11.39, 0.55, 10.9], "O21": [3.84, 5.47, 2.42], "O22": [8.76, 4.33, 6.16], "O23": [4.44, 1.96, 8.68], "O24": [2.73, 4.1, 4.5], "O25": [10.22, 10.45, 3.8], "O26": [8.05, 2.73, 8.0], "O27": [0.82, 5.03, 11.79], "O28": [10.61, 6.12, 10.33], "O29": [3.31, 9.56, 11.32], "O30": [4.71, 10.83, 9.09], "O31": [1.0, 10.98, 5.93], "O32": [3.72, 4.87, 9.14], "O33": [5.69, 11.17, 6.44], "O34": [7.97, -0.02, 8.05], "O35": [0.23, 3.85, 2.39], "O36": [10.78, 2.97, 7.98], "O37": [6.52, 0.99, 10.16], "O38": [7.56, 9.22, 2.39], "O39": [1.23, 7.6, 6.42], "O40": [7.45, 6.61, 2.19], "O41": [8.63, 6.14, 8.18], "O42": [8.06, 11.12, 5.7], "O43": [10.46, 9.49, 10.63], "O44": [6.14, 7.95, 4.11], "O45": [10.28, 7.98, 2.83], "O46": [1.17, 2.32, 9.37], "O47": [5.41, 7.98, 1.34], "O48": [3.39, 6.13, 6.46], "O49": [8.51, 0.49, 2.81], "O50": [10.4, 10.99, 7.6], "O51": [1.55, 3.96, 7.16], "O52": [1.65, 11.4, 3.25], "O53": [1.45, 2.31, 0.5], "O54": [10.66, 6.03, 1.2], "O55": [1.34, 11.13, 11.65], "O56": [3.66, 11.09, 1.59], "O57": [4.09, 11.18, 4.22], "O58": [7.81, 4.11, 11.17], "O59": [0.66, 1.55, 6.87], "O60": [7.17, 2.53, 5.49], "O61": [6.12, 1.41, 1.72], "O62": [10.69, 6.03, 6.61], "O63": [3.95, 0.71, 10.83], "O64": [10.16, -0.5, 1.01], "O65": [0.85, 6.93, 3.27], "O66": [4.82, 3.41, 0.33], "O67": [7.3, 9.07, 7.2], "O68": [8.18, 6.73, 5.61], "O69": [11.04, 1.25, 2.76], "O70": [9.22, 3.16, 2.77], "O71": [10.53, 2.89, 11.73], "O72": [5.28, 4.91, 4.62], "O73": [1.35, 10.97, 8.48], "O74": [6.67, 3.88, 2.0], "O75": [4.08, 6.75, 11.0], "O76": [11.21, 8.07, 8.29], "O77": [10.62, 8.46, 5.73], "O78": [5.19, 7.18, 8.74], "O79": [3.65, 8.7, 6.68], "O80": [7.6, 7.63, 10.94], "O81": [2.58, 7.3, 8.74], "O82": [3.49, 1.66, 5.88], "O83": [9.09, 1.1, 10.24], "O84": [4.41, 2.93, 3.01], "O85": [7.55, 10.25, 10.46], "O86": [6.26, 4.59, 7.09], "O87": [11.2, 2.86, 4.73], "O88": [2.76, 9.1, 3.09], "O89": [10.27, 5.47, 3.82], "O90": [0.98, 7.61, 11.83], "Si91": [9.04, 5.86, 6.67], "Si92": [5.41, 2.85, 1.72], "Si93": [0.38, 3.47, 0.78], "Si94": [0.31, 11.45, 7.35], "Si95": [5.01, 0.74, 9.56], "Si96": [6.53, 7.95, 2.53], "Si97": [10.01, -0.03, 2.56], "Si98": [7.11, 10.66, 6.96], "Si99": [7.39, 3.51, 6.77], "Si100": [7.89, 0.19, 9.69], "Si101": [11.33, 7.54, 6.81], "Si102": [3.9, 6.44, 9.42], "Si103": [0.68, 2.85, 7.93], "Si104": [2.75, 7.46, 7.09], "Si105": [-0.1, 6.41, 11.7], "Si106": [10.93, 6.48, 2.76], "Si107": [3.11, 10.69, 3.06], "Si108": [4.08, 4.46, 3.64], "Si109": [2.93, 11.05, 11.85], "Si110": [10.71, 2.8, 3.18], "Pt111": [9.11, 2.8, 4.67]}}, "gap_in_hse06_ev": 6.17, "gap_in_r2scan_ev": 4.92, "levels": [{"charges": "+4/+3", "above_valence_edge_in_hse06_ev": null, "below_conduction_edge_in_hse06_ev": null, "above_valence_edge_in_r2scan_ev": 0.5, "notes_on_hse06": ["Here there is no value, as our model of point charges can't reliably place the carriers of charge +4."]}, {"charges": "+3/+2", "above_valence_edge_in_hse06_ev": 0.31, "below_conduction_edge_in_hse06_ev": 5.85, "above_valence_edge_in_r2scan_ev": -0.18}, {"charges": "+2/+1", "above_valence_edge_in_hse06_ev": 3.03, "below_conduction_edge_in_hse06_ev": 3.13, "above_valence_edge_in_r2scan_ev": 2.11}, {"charges": "+1/0", "above_valence_edge_in_hse06_ev": 2.37, "below_conduction_edge_in_hse06_ev": 3.79, "above_valence_edge_in_r2scan_ev": 1.59}, {"charges": "0/−1", "above_valence_edge_in_hse06_ev": 4.97, "below_conduction_edge_in_hse06_ev": 1.19, "above_valence_edge_in_r2scan_ev": 4.09}, {"charges": "+4/+2", "above_valence_edge_in_hse06_ev": null, "below_conduction_edge_in_hse06_ev": null, "above_valence_edge_in_r2scan_ev": 0.16, "notes_on_hse06": ["Here there is no value, as our model of point charges can't reliably place the carriers of charge +4."]}, {"charges": "+2/0", "above_valence_edge_in_hse06_ev": 2.7, "below_conduction_edge_in_hse06_ev": 3.46, "above_valence_edge_in_r2scan_ev": 1.85}], "vertical_levels": [{"from_charge": "+3", "to_charge": "+2", "above_valence_edge_in_hse06_ev": 1.4, "below_conduction_edge_in_hse06_ev": 4.77}, {"from_charge": "+2", "to_charge": "+3", "above_valence_edge_in_hse06_ev": -0.62, "below_conduction_edge_in_hse06_ev": 6.78, "notes_on_hse06": ["Here it lies within the valence band."]}, {"from_charge": "+2", "to_charge": "+1", "above_valence_edge_in_hse06_ev": 5.07, "below_conduction_edge_in_hse06_ev": 1.09}, {"from_charge": "+1", "to_charge": "+2", "above_valence_edge_in_hse06_ev": 0.59, "below_conduction_edge_in_hse06_ev": 5.58}, {"from_charge": "+1", "to_charge": "0", "above_valence_edge_in_hse06_ev": 4.23, "below_conduction_edge_in_hse06_ev": 1.94}, {"from_charge": "0", "to_charge": "+1", "above_valence_edge_in_hse06_ev": 0.97, "below_conduction_edge_in_hse06_ev": 5.2}, {"from_charge": "−1", "to_charge": "0", "above_valence_edge_in_hse06_ev": 2.65, "below_conduction_edge_in_hse06_ev": 3.52}], "u_by_charge_in_hse06_ev": {"+2": 2.72, "+1": -0.66, "0": 2.6}, "states_in_hse06": [{"charge": "+4", "unpaired_electrons": 0, "carriers": "some trapped elsewhere in the film", "lowest_of_the_charges_tried_at_fermi_levels": "unknown, as one charge has no reliable energy", "formation_energy_in_r2scan_ev": -1.39, "bonds_of_the_added_Pt": "O at 1.95, O at 2.03, O at 2.03, O at 2.04 Å", "new_bonds_between_anions": ["O80–O85 at 1.47 Å"], "trapped_pairs": [{"what": "two holes, in a new bond", "mainly_on": [{"atom": "O80", "from_the_added_atom_angstrom": 7.4, "bonds": "O at 1.47, La at 2.45, La at 2.53, La at 2.56 Å"}, {"atom": "O85", "from_the_added_atom_angstrom": 6.4, "bonds": "O at 1.47, La at 2.38, La at 2.50, La at 2.53 Å"}]}], "other_minima": [{"uncorrected_energy_over_this_in_hse06_ev": 1.19, "unpaired_electrons": 2}, {"uncorrected_energy_over_this_in_hse06_ev": 2.52, "unpaired_electrons": 0, "carriers": "on or beside the defect"}], "unpaired_electrons_tried_in_either_method": [0, 2, 4], "starts": {"HSE06": 4, "r²SCAN": 33}, "largest_force_ev_per_angstrom": 0.018, "relaxed_positions_of_atoms_that_moved_over_0.15_angstrom": {"La2": [6.2, -0.52, 3.25], "La4": [6.11, 5.57, 12.08], "La5": [9.12, 9.13, 8.77], "La9": [9.92, 1.46, 6.56], "La10": [5.59, 7.05, 6.17], "La11": [9.42, 8.73, 0.7], "La13": [2.14, 1.68, 4.13], "La14": [5.38, 8.89, 10.31], "La17": [8.24, 2.14, 0.53], "La18": [0.51, 9.33, 4.22], "La19": [9.54, 4.52, 9.63], "O21": [4.06, 5.43, 2.26], "O22": [8.77, 4.49, 7.15], "O26": [7.8, 2.46, 8.17], "O28": [10.8, 6.2, 10.39], "O33": [5.6, 11.19, 6.04], "O34": [7.88, -0.05, 7.89], "O36": [10.77, 2.92, 8.16], "O37": [6.48, 1.05, 10.01], "O41": [8.68, 6.81, 8.27], "O42": [7.98, 11.37, 5.42], "O43": [10.55, 9.71, 10.57], "O44": [6.07, 8.22, 3.98], "O45": [10.21, 7.91, 2.95], "O49": [8.66, 0.37, 2.57], "O52": [1.36, 11.25, 3.02], "O57": [3.7, 11.3, 4.12], "O59": [0.66, 1.56, 7.03], "O60": [7.76, 2.82, 5.56], "O61": [6.15, 1.26, 1.78], "O64": [10.41, -0.58, 1.0], "O65": [0.76, 6.87, 3.42], "O66": [4.95, 3.26, 0.38], "O67": [7.36, 9.26, 6.8], "O68": [8.09, 6.57, 5.64], "O70": [9.13, 2.95, 2.94], "O74": [6.74, 3.75, 2.02], "O77": [10.54, 8.46, 5.85], "O80": [7.76, 8.14, 10.7], "O83": [9.04, 1.14, 10.07], "O85": [7.61, 9.6, 10.74], "O86": [6.16, 4.41, 7.1], "O89": [10.16, 5.34, 3.81], "O90": [1.02, 7.68, 11.97], "Si91": [8.98, 6.08, 6.9], "Si92": [5.47, 2.72, 1.81], "Si97": [10.24, -0.1, 2.52], "Si98": [7.01, 10.82, 6.65], "Si99": [7.44, 3.53, 6.98], "Si100": [7.8, 1.11, 9.08], "Si105": [0.0, 6.45, 11.82], "Si107": [2.82, 10.61, 2.95], "Pt111": [8.32, 1.51, 4.12]}}, {"charge": "+3", "unpaired_electrons": 1, "carriers": "on or beside the defect", "lowest_of_the_charges_tried_at_fermi_levels": "unknown, as one charge has no reliable energy", "formation_energy_in_r2scan_ev": -0.89, "correction_included_in_hse06_ev": 1.78, "bonds_of_the_added_Pt": "O at 1.91, O at 1.93, O at 1.96, O at 1.98 Å", "atoms_with_most_spin": [{"atom": "Pt111", "spin": 0.55}, {"atom": "O60", "spin": 0.19, "from_the_added_atom_angstrom": 1.9, "bonds": "Si at 1.68, Pt at 1.93, La at 2.67 Å"}, {"atom": "O49", "spin": 0.1, "from_the_added_atom_angstrom": 1.9, "bonds": "Si at 1.67, Pt at 1.91, La at 2.78, La at 3.05 Å"}], "other_minima": [{"uncorrected_energy_over_this_in_hse06_ev": 0.58, "unpaired_electrons": 1, "carriers": "some trapped elsewhere in the film"}], "unpaired_electrons_tried_in_either_method": [1, 3], "starts": {"HSE06": 2, "r²SCAN": 26}, "largest_force_ev_per_angstrom": 0.039, "relaxed_positions_of_atoms_that_moved_over_0.15_angstrom": {"La2": [6.1, -0.54, 3.31], "La4": [6.23, 5.71, 12.08], "La5": [9.25, 8.75, 8.85], "La7": [3.09, 3.07, 10.72], "La9": [9.63, 1.42, 7.32], "La11": [9.14, 8.53, 0.63], "La17": [7.99, 2.09, 0.29], "La19": [9.47, 4.62, 9.62], "O21": [3.79, 5.38, 2.27], "O22": [8.83, 4.4, 6.28], "O23": [4.58, 2.04, 8.8], "O26": [8.06, 3.05, 8.35], "O27": [-0.06, 5.06, 11.37], "O28": [10.19, 6.82, 10.52], "O33": [5.53, 10.96, 6.0], "O34": [7.62, 0.02, 7.82], "O35": [-0.28, 4.02, 2.1], "O36": [10.89, 3.09, 8.31], "O37": [6.63, 0.87, 10.19], "O38": [7.45, 9.32, 2.27], "O40": [7.34, 6.67, 2.37], "O41": [8.71, 6.41, 8.09], "O42": [7.91, 11.22, 5.45], "O43": [10.56, 9.65, 10.58], "O44": [6.07, 8.35, 4.11], "O45": [10.18, 7.99, 3.01], "O46": [1.39, 2.26, 9.37], "O47": [5.26, 8.0, 1.46], "O49": [8.65, 0.41, 2.74], "O50": [10.37, 10.78, 7.66], "O52": [1.31, 11.39, 3.05], "O53": [1.26, 2.61, 0.39], "O54": [10.51, 6.26, 1.27], "O57": [3.61, 11.29, 4.19], "O58": [7.84, 4.28, 11.15], "O59": [0.42, 1.54, 7.06], "O60": [7.6, 2.35, 5.86], "O61": [6.19, 1.27, 1.85], "O63": [4.1, 0.68, 10.89], "O64": [10.25, -0.65, 0.99], "O66": [5.05, 3.17, 0.37], "O67": [7.36, 9.15, 6.92], "O70": [9.11, 2.9, 3.33], "O71": [10.22, 2.59, 11.64], "O72": [5.34, 5.13, 4.43], "O74": [6.81, 3.76, 2.02], "O76": [11.42, 7.95, 8.35], "O77": [10.58, 8.48, 5.91], "O80": [7.32, 7.62, 11.24], "O82": [3.34, 1.67, 6.09], "O83": [9.2, 0.81, 9.71], "O85": [7.57, 10.07, 10.17], "O86": [6.26, 4.53, 6.88], "O87": [11.6, 2.91, 4.55], "O88": [2.56, 9.11, 3.02], "Si92": [5.53, 2.74, 1.84], "Si93": [-0.04, 3.5, 0.57], "Si97": [10.22, -0.08, 2.48], "Si98": [6.92, 10.68, 6.69], "Si99": [7.53, 3.61, 6.96], "Si100": [7.83, 0.01, 9.47], "Si105": [-0.39, 6.64, 11.69], "Si107": [2.75, 10.71, 2.95], "Pt111": [8.36, 1.4, 4.35]}}, {"charge": "+2", "unpaired_electrons": 0, "carriers": "on or beside the defect", "lowest_of_the_charges_tried_at_fermi_levels": "unknown, as one charge has no reliable energy", "formation_energy_in_r2scan_ev": -1.07, "correction_included_in_hse06_ev": 0.92, "bonds_of_the_added_Pt": "O at 1.97, O at 2.03, O at 2.03, O at 2.03 Å", "unpaired_electrons_tried_in_either_method": [0, 2], "starts": {"HSE06": 2, "r²SCAN": 19}, "largest_force_ev_per_angstrom": 0.018, "relaxed_positions_of_atoms_that_moved_over_0.15_angstrom": {"La2": [6.18, -0.49, 3.36], "La4": [6.21, 5.7, 12.13], "La5": [9.27, 8.78, 8.83], "La8": [7.75, 4.83, 3.9], "La9": [9.58, 1.44, 7.27], "La11": [9.15, 8.55, 0.61], "La17": [8.04, 2.11, 0.48], "La19": [9.43, 4.59, 9.66], "O22": [8.83, 4.41, 6.29], "O23": [4.6, 2.02, 8.78], "O26": [8.06, 3.09, 8.38], "O27": [-0.03, 5.08, 11.36], "O28": [10.19, 6.83, 10.51], "O33": [5.54, 10.95, 6.04], "O34": [7.65, -0.03, 7.87], "O35": [-0.22, 4.02, 2.09], "O36": [10.87, 3.12, 8.27], "O37": [6.66, 0.88, 10.22], "O38": [7.46, 9.29, 2.29], "O40": [7.3, 6.63, 2.43], "O41": [8.71, 6.42, 8.11], "O42": [7.92, 11.22, 5.46], "O43": [10.59, 9.66, 10.55], "O44": [6.07, 8.35, 4.14], "O45": [10.18, 8.01, 2.97], "O46": [1.36, 2.27, 9.34], "O47": [5.26, 7.99, 1.48], "O49": [8.62, 0.43, 2.62], "O50": [10.36, 10.78, 7.62], "O52": [1.36, 11.4, 3.06], "O53": [1.29, 2.62, 0.35], "O54": [10.5, 6.25, 1.26], "O55": [1.46, 11.22, 11.61], "O57": [3.67, 11.3, 4.2], "O58": [7.85, 4.28, 11.25], "O59": [0.41, 1.55, 7.02], "O60": [7.6, 2.3, 5.97], "O61": [6.11, 1.27, 1.82], "O63": [4.13, 0.69, 10.9], "O64": [10.26, -0.67, 0.95], "O66": [4.97, 3.22, 0.38], "O67": [7.37, 9.14, 6.93], "O69": [11.09, 1.27, 2.57], "O70": [9.11, 2.94, 3.19], "O71": [10.25, 2.62, 11.62], "O72": [5.32, 5.03, 4.47], "O74": [6.73, 3.74, 2.06], "O76": [11.44, 7.98, 8.33], "O77": [10.6, 8.48, 5.88], "O80": [7.31, 7.61, 11.28], "O82": [3.34, 1.69, 6.07], "O83": [9.25, 0.81, 9.71], "O85": [7.61, 10.08, 10.24], "O86": [6.27, 4.57, 6.92], "O87": [11.55, 2.88, 4.51], "O88": [2.59, 9.12, 3.04], "Si92": [5.45, 2.74, 1.84], "Si93": [0.0, 3.52, 0.55], "Si97": [10.18, -0.07, 2.44], "Si98": [6.95, 10.69, 6.7], "Si99": [7.53, 3.59, 6.97], "Si100": [7.88, 0.02, 9.51], "Si105": [-0.39, 6.65, 11.68], "Si107": [2.8, 10.72, 2.97], "Pt111": [8.37, 1.42, 4.31]}}, {"charge": "+1", "unpaired_electrons": 1, "carriers": "on or beside the defect", "lowest_of_the_charges_tried_at_fermi_levels": "unknown, as one charge has no reliable energy", "formation_energy_in_r2scan_ev": 1.05, "correction_included_in_hse06_ev": 0.34, "bonds_of_the_added_Pt": "O at 1.99, O at 2.06, O at 2.24, La at 2.94 Å", "atoms_with_most_spin": [{"atom": "Pt111", "spin": 0.69}, {"atom": "O70", "spin": 0.13, "from_the_added_atom_angstrom": 2.2, "bonds": "Si at 1.62, Pt at 2.24, La at 2.45, La at 2.66 Å"}], "unpaired_electrons_tried_in_either_method": [1, 3], "starts": {"HSE06": 1, "r²SCAN": 16}, "largest_force_ev_per_angstrom": 0.028, "relaxed_positions_of_atoms_that_moved_over_0.15_angstrom": {"La2": [6.3, -0.39, 3.39], "La9": [9.54, 1.31, 7.06], "La17": [8.15, 2.1, 0.63], "La19": [9.53, 4.33, 9.65], "O23": [4.58, 2.01, 8.74], "O26": [8.08, 3.0, 8.31], "O27": [0.3, 5.03, 11.42], "O28": [10.33, 6.54, 10.39], "O33": [5.69, 10.81, 6.05], "O34": [7.68, -0.07, 7.94], "O35": [0.05, 3.96, 2.14], "O38": [7.42, 9.36, 2.36], "O42": [8.19, 10.93, 5.74], "O44": [6.09, 8.2, 4.12], "O50": [10.48, 10.89, 7.77], "O52": [1.42, 11.43, 3.11], "O53": [1.36, 2.44, 0.34], "O54": [10.59, 6.17, 1.21], "O57": [3.77, 11.27, 4.18], "O60": [7.16, 2.37, 5.96], "O71": [10.37, 2.7, 11.64], "O82": [3.38, 1.66, 6.03], "O83": [9.23, 0.89, 9.79], "O87": [11.47, 2.95, 4.56], "O88": [2.61, 9.14, 3.01], "Si93": [0.18, 3.47, 0.59], "Si98": [7.05, 10.51, 6.83], "Si99": [7.42, 3.6, 6.99], "Si100": [7.88, 0.06, 9.58], "Si105": [-0.27, 6.55, 11.65], "Si107": [2.86, 10.74, 2.97], "Pt111": [8.08, 1.77, 4.29]}}, {"charge": "0", "unpaired_electrons": 0, "carriers": "on or beside the defect", "lowest_of_the_charges_tried_at_fermi_levels": "unknown, as one charge has no reliable energy", "formation_energy_in_r2scan_ev": 2.64, "bonds_of_the_added_Pt": "O at 1.99, O at 2.08, La at 2.77, La at 2.99, La at 3.14 Å", "unpaired_electrons_tried_in_either_method": [0, 2], "starts": {"HSE06": 2, "r²SCAN": 14}, "largest_force_ev_per_angstrom": 0.037, "relaxed_positions_of_atoms_that_moved_over_0.15_angstrom": {"La2": [6.37, -0.42, 3.53], "La5": [8.99, 8.24, 9.21], "La9": [9.56, 1.26, 6.92], "La11": [9.08, 8.92, 0.73], "La12": [8.7, 8.71, 4.51], "La14": [5.52, 8.89, 10.31], "O23": [4.56, 2.03, 8.72], "O25": [10.17, 10.41, 3.65], "O26": [8.04, 2.88, 8.19], "O27": [0.7, 5.02, 11.56], "O28": [10.5, 6.29, 10.34], "O33": [5.74, 10.71, 6.17], "O34": [7.79, -0.08, 7.98], "O35": [0.32, 3.87, 2.24], "O38": [7.38, 9.38, 2.38], "O40": [7.41, 6.71, 2.38], "O42": [8.23, 10.5, 5.88], "O44": [6.07, 8.23, 4.15], "O45": [10.31, 8.02, 2.68], "O49": [8.56, 0.66, 3.02], "O50": [10.52, 10.94, 7.77], "O52": [1.46, 11.45, 3.1], "O57": [3.81, 11.24, 4.18], "O60": [6.59, 2.65, 5.95], "O64": [9.94, -0.22, 1.01], "O67": [7.07, 8.9, 7.71], "O70": [9.37, 3.29, 2.62], "O73": [1.49, 10.94, 8.4], "O82": [3.37, 1.65, 6.01], "O83": [9.23, 0.99, 9.91], "O86": [6.22, 4.81, 7.32], "O87": [11.39, 3.04, 4.62], "O88": [2.64, 9.15, 2.98], "O89": [10.19, 5.6, 3.82], "Si98": [7.07, 10.36, 6.99], "Si99": [7.28, 3.64, 7.02], "Si107": [2.9, 10.75, 2.95], "Si110": [10.83, 2.89, 3.11], "Pt111": [7.74, 1.74, 4.61]}}, {"charge": "−1", "unpaired_electrons": 1, "carriers": "on or beside the defect", "lowest_of_the_charges_tried_at_fermi_levels": "unknown, as one charge has no reliable energy", "formation_energy_in_r2scan_ev": 6.73, "correction_included_in_hse06_ev": -0.12, "bonds_of_the_added_Pt": "O at 2.06, La at 2.75, La at 2.92, La at 2.95 Å", "atoms_with_most_spin": [{"atom": "Pt111", "spin": 0.59}, {"atom": "O60", "spin": 0.1, "from_the_added_atom_angstrom": 2.1, "bonds": "Si at 1.62, Pt at 2.06, La at 2.45 Å"}], "other_minima": [{"uncorrected_energy_over_this_in_hse06_ev": 0.12, "unpaired_electrons": 1}], "unpaired_electrons_tried_in_either_method": [1], "starts": {"HSE06": 2, "r²SCAN": 23}, "largest_force_ev_per_angstrom": 0.042, "relaxed_positions_of_atoms_that_moved_over_0.15_angstrom": {"La2": [6.56, -0.2, 3.49], "La12": [8.66, 8.81, 4.64], "La19": [9.54, 4.21, 9.68], "O22": [8.49, 4.27, 6.27], "O26": [8.02, 2.97, 8.36], "O28": [10.61, 6.27, 10.36], "O33": [5.73, 10.75, 6.21], "O34": [7.85, 0.01, 7.96], "O39": [1.2, 7.41, 6.45], "O42": [8.19, 10.84, 5.72], "O44": [6.12, 8.11, 4.15], "O49": [8.61, 0.36, 2.32], "O57": [3.94, 11.24, 4.19], "O58": [7.88, 4.25, 11.2], "O60": [6.21, 2.63, 6.49], "O64": [10.54, -0.7, 0.98], "O67": [7.34, 8.97, 7.38], "O70": [9.3, 3.2, 2.6], "O79": [3.49, 8.73, 6.71], "O82": [3.32, 1.67, 6.01], "O86": [6.21, 4.98, 7.45], "Si97": [10.15, -0.1, 2.43], "Si98": [7.14, 10.51, 6.91], "Si99": [7.15, 3.7, 7.24], "Pt111": [7.35, 2.04, 4.87]}}]}